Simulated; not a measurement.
{"formula": "MgCu2Zn9", "space_group": "P6/mmm", "property": "optical response and colour of a metal", "method": {"name": "r²SCAN", "program": "dft", "known_error": "In our tests on 21 metals, its reflectance near 633 nm missed the measured one by 4 percentage points in the median, but by 19 to 28 in copper, TiN and AuAl₂, and in an earlier test by 38 in VN."}, "notes": ["The spectrum is that of independent particles, without local fields or spin–orbit coupling. The free electrons' damping isn't calculated, but taken as 0.1 eV. The transitions between bands are smeared by 0.1 eV, and their lifetimes, which would smooth peaks and dips, are left out.", "A reflectance is a flat surface's at normal incidence, and the colour is that of its mirror reflection in daylight. They and ε are means over polarisations. The film is free-standing and has that mean ε, and the sunlight is AM1.5G. The sphere is far smaller than the wavelength, and a value for a range is a mean over photon energy. The dip is the lowest clear local minimum from 390 to 750 nm, and its place is only rough.", "The lowest plasmon is taken as the first energy at which ε₁ rises through zero with an ε₂ under 2, or under 5 if that zero is sharp. The strongest peak of energy loss can lie far higher. Over 8 eV ε₁ often grazes zero, so the plasmon can be many eV wide, and another zero could have counted. Its energy hasn't been tested against measurement."], "structure": {"cell": {"a": 8.36, "c": 2.835}, "sites": [["Mg", "1a", 0, 0, 0], ["Cu", "2c", "1/3", "2/3", 0], ["Zn", "3f", 0.5, 0, 0], ["Zn", "6m", 0.1816, 0.3632, 0.5]], "relaxed_in": "r²SCAN", "starting_structure": "a calculated one from the Alexandria database"}, "values": {"unscreened_plasma_energy_of_free_electrons_eV": 7.8, "least_unscreened_plasma_energy_over_polarisations_eV": 7.71, "polarisation_of_plasmon_and_onset": "none, as they are those of the mean ε", "lowest_plasmon_eV": 12.19, "interband_onset_eV": null, "reflectance_percent": {"450 nm": 75, "550 nm": 71, "633 nm": 72, "650 nm": 72}, "permittivity_at_633_nm": {"ε1": -17, "ε2": 25}, "dip_in_reflectance": {"wavelength_nm": 560, "reflectance_percent": 71}, "interband_ε2": {"0.5 eV": 91, "0.75 eV": 46, "1 eV": 34, "1.25 eV": 39, "1.5 eV": 29, "2 eV": 24, "3 eV": 12, "5 eV": 3.0}, "plasmonic_quality_−ε1/ε2_at_633_nm": 0.69, "colour_CIELAB": {"L*": 88, "a*": 2, "b*": -3, "C*": 3}, "sunlight_absorbed_by_an_opaque_piece_percent": 22, "daylight_through_a_10_nm_film_percent": 15, "width_of_hyperbolic_range_eV": 0.0, "absorption_of_a_small_sphere_in_water_um2_per_um3": {"400 to 700 nm": 8.6, "700 to 1350 nm": 2.7}, "mean_interband_ε2_from_800_to_2500_nm": 43}, "ground_state": {"method": "r²SCAN", "program": "dft", "energy_above_hull_meV_per_atom": 55, "magnetic_order": "none"}, "notes_on_the_results": {"notes": ["The free electrons' plasma energy is 7.80 eV (7.8 across c and 7.7 along c). With the transitions between bands, the lowest plasmon lies at 12.19 eV, where the mean ε₁ rises through zero and ε₂, with the free electrons' part, is 0.90.", "The mean ε₂ of the transitions between bands is already over 1 at 0.3 eV, the lowest energy that is looked at, so no onset is given. A clear window, in which it stays under 1 just above the plasmon, is looked for only where the plasmon lies under 5 eV.", "At 633 nm, by axis, ε is −12 + 27i across c and −27 + 22i along c. Depending on the polarisation, it reflects 68% across c and 80% along c, a contrast of 13 points by the unrounded values.", "The absorption of a small sphere of it in water has no strong, clear peak between 0.5 and 5 eV, but rises to 98 μm² per μm³ by 5 eV. The sphere's plasmon needs ε₁ near −3.5 and a small ε₂."]}, "run_times": {"this_property": ["r²SCAN single point with independent-particle optics (12 atoms, 405 k-points, 134 bands, k·p interpolation between the k-points): 82 s on 4 vCPUs (AMD EPYC)."]}}